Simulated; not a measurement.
{"formula": "TlCaGeCl5", "space_group": "C2/c", "property": "Bader charges", "method": {"name": "r²SCAN+rVV10, with Bader's analysis of the density", "program": "our DFT code", "known_error": "In our tests on over 100 crystals, our DFT code's and VASP's mean charges of an element differed by 0.01 e in the median, and by about 0.3 e at most, in perchlorates, where our DFT code's match a calculation with all the electrons."}, "notes": ["Sites are numbered by element in the order of the structure's list, and are given only where an element's atoms differ by 0.05 e or more.", "A Bader charge is not an oxidation state: in a salt it's usually smaller, and in an alloy it also counts how the atoms share the space.", "Our own script averages the atoms' charges, and gives any maximum of the density on a bond between two like atoms of a non-metal or metalloid to those atoms.", "The values leave out spin–orbit coupling.", "The remaining notes are on the crystal's structure and ground state.", "Without spin–orbit coupling, the gap in r²SCAN+rVV10 of a halide of Tl or Pb is typically about 10% too narrow.", "With spin–orbit coupling a gap in r²SCAN+rVV10 is usually too narrow, so it needn't be nearer the real one than the gap without."], "structure": {"cell": {"a": 9.734, "b": 10.966, "c": 9.77, "beta": 113.73}, "sites": [["Tl", "4e", 0, 0.0765, 0.25], ["Ca", "4c", 0.25, 0.25, 0], ["Ge", "4e", 0, 0.4912, 0.25], ["Cl", "4e", 0, 0.7947, 0.25], ["Cl", "8f", 0.0297, 0.3411, 0.0871], ["Cl", "8f", 0.2103, 0.018, 0.0798]], "relaxed_in": "r²SCAN+rVV10", "starting_structure": "a calculated one from the Alexandria database"}, "values": {"mean_charges_e": {"Tl": 0.77, "Ca": 1.61, "Ge": 1.17, "Cl": -0.71}, "charges_of_unlike_sites_e": {"Cl1": -0.78, "Cl2": -0.67, "Cl3": -0.71}, "mean_basin_volumes_Å3": {"Tl": 32.0, "Ca": 13.4, "Ge": 18.8, "Cl": 32.7}}, "ground_state": {"method": "r²SCAN+rVV10", "program": "our DFT code", "energy_above_hull_meV_per_atom": 78, "magnetic_order": "none"}, "notes_on_the_results": {"notes": ["The basins leave out 5% of the cell, where the density is under 0.001 electrons per bohr³."]}, "run_times": {"this_property": ["Our DFT code, r²SCAN+rVV10 single point with Bader charges (16 atoms, 100 k-points): 19 s on 16 vCPUs (Intel Xeon)."]}}